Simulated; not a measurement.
{"material": "P3₁21 GeO₂(10-10) on Im-3m Nb(110)", "what": "A dielectric film's permittivity, and the inverse capacitance of its ideal interface, calculated in r²SCAN+rVV10", "check_against_measurements": "The interface capacitance from this method failed its check against measurements, so it is only an ideal, abrupt interface's and shouldn't be taken for a real device's. On six measured capacitors it did worse than guessing, being about 60 m²/F too low for two of amorphous Al₂O₃, for which sapphire stood in, and from 7 too low to 9 too high for the others. The permittivities were far better than guessing, but also missed the bars that were set beforehand: the static one through a few crystals with soft modes, and the electronic one narrowly.", "cell": {"method": "Both lattices are from r²SCAN+rVV10 in VASP, and the electrode is strained to fit the film. This is the pair's smallest fit, whose faces needn't be those that would grow. The learned potential PET-MAD, with D3's dispersion, relaxed 32 placings and chose the endings and how the two lie. r²SCAN+rVV10 in our DFT code then relaxed the stack to 0.01 eV/Å, within any symmetry that it nearly had, and with the electrode's last 3 Å held where that potential left it. The DFT runs have no spin. It wasn't searched for unstable modes, and nothing tests whether the two would react.", "film": {"bulk_lattice_lengths_A": [4.927, 4.927, 5.651], "atoms": 135, "thickness_between_outer_atoms_A": 20.1, "plane_at_the_interface_before_relaxing": "6 O"}, "electrode": {"bulk_lattice_lengths_A": [3.294, 3.294, 3.294], "atoms": 55, "thickness_between_outer_atoms_A": 9.5, "plane_at_the_interface_before_relaxing": "11 Nb", "strain_in_the_plane": "+3.4% and −4.3%"}, "shortest_distance_across": "2.15 Å, from the electrode's Nb to the film's O"}, "definitions": "The permittivity is along the film's normal. For a film of thickness t, 1/C per area is t/(ε ε₀) plus this one interface's inverse capacitance, and a capacitor's other interface adds its own. t counts from where the film would begin if all its atoms had the density of its middle, and each Å by which that plane is moved into the film adds 11.29/ε m²/F. A negative value only means that the film acts thinner than t. The added oxide thickness is the same quantity in Å of SiO₂. The electrode's imperfect screening is included. A small part of that, the Fermi level's rise within its bands, was worked out from its levels outside the program. Here t counts from 1.10 Å above the electrode's highest atom. Our DFT code's own output counts t from the input's dielectric_boundary, midway between the two sides, and lacks that small part, so it prints another value.", "with_relaxed_ions": {"method": "r²SCAN+rVV10, on 5×2 k-points with 0.15 eV of Gaussian smearing. A charged sheet over the film draws in 3×10¹² holes per cm², and the values come from a straight line through the potential's change in the film. The ions relax in its field, at 0 K, with the film free along its normal and in shear but clamped in its plane. Constant forces cancel those that the first relaxation left. Electrons were tried first, with frozen ions, and gave no value.", "program": "Our DFT code (PAW, 500 eV)", "known_error": "The permittivity was a median of 4% from measurements at room temperature, on 39 crystals, but four of the five measured above 30 came out 18 to 110% too high. The inverse capacitance failed its check, and in trials on about 40 stacks a thicker film, a tighter relaxation or an electrode's finer k-mesh moved it by up to 0.8 m²/F, but for one that then fell into another structure.", "errors_from_the_lines_bend_and_any_leak_alone": {"permittivity": 0.02, "inverse_capacitance_m2_per_F": 0.07}, "static_permittivity": 6.42, "inverse_interface_capacitance_m2_per_F": -1.2, "added_oxide_thickness_A": -0.4}, "with_frozen_ions": {"method": "r²SCAN+rVV10, on 5×2 k-points with 0.15 eV of Gaussian smearing. A charged sheet over the film draws in 3×10¹² holes per cm², and the values come from a straight line through the potential's change in the film. The ions are frozen. Electrons were tried first, with frozen ions, and gave no value.", "program": "Our DFT code (PAW, 500 eV)", "known_error": "The permittivity was 5% too high on average, against 36 measured crystals. This inverse capacitance wasn't compared with measurements. A k-mesh twice as fine moved it by up to 0.3 m²/F on ten electrodes. VASP repeated it within 0.5 on five of the six stacks that had a value in both codes.", "errors_from_the_lines_bend_and_any_leak_alone": {"permittivity": 0.02, "inverse_capacitance_m2_per_F": 0.3}, "electronic_permittivity": 3.0, "inverse_interface_capacitance_m2_per_F": -3.4, "added_oxide_thickness_A": -1.2}, "bulk_crystal": {"method": "The dielectric response of the film's bulk crystal in r²SCAN+rVV10, along the film's normal, at 0 K and in a fixed cell", "program": "our DFT code", "known_error": "Against measurements, the electronic value was 5% too high on average (41 crystals). The static one was a median of 5% off (43), but up to 60% too high where a mode is soft, and over three times too high in rutile.", "pressure_at_this_lattice_GPa": -0.1, "static_permittivity": 6.02, "electronic_permittivity": 2.99}, "structure": {"about": "As relaxed above. The first 135 atoms are the film's.", "cell_in_the_plane_A": [[0.0, 5.651], [-14.782, 0.0]], "symbols": "O Ge O O O Ge Ge O O O Ge O O O Ge Ge O O O Ge O O O Ge Ge O O O Ge O O O Ge Ge O O O Ge O O O Ge Ge O O O Ge O O O Ge Ge O O O Ge O O O Ge Ge O O O Ge O O O Ge Ge O O O Ge O O O Ge Ge O O O Ge O O O Ge Ge O O O Ge O O O Ge Ge O O O Ge O O O Ge Ge O O O Ge O O O Ge Ge O O O Ge O O O Ge Ge O O O Ge O O O Ge Ge O O Nb Nb Nb Nb Nb Nb Nb Nb Nb Nb Nb Nb Nb Nb Nb Nb Nb Nb Nb Nb Nb Nb Nb Nb Nb Nb Nb Nb Nb Nb Nb Nb Nb Nb Nb Nb Nb Nb Nb Nb Nb Nb Nb Nb Nb Nb Nb Nb Nb Nb Nb Nb Nb Nb Nb", "positions_A": "-6.75 0.40 36.86; -10.99 1.75 35.98; -6.23 3.23 36.88; -9.34 1.32 35.61; -8.50 4.28 35.48; -6.85 4.56 35.94; -9.31 5.53 34.58; -6.01 4.92 34.42; -6.77 2.15 34.43; -8.64 0.39 33.06; -7.56 1.78 32.94; -8.44 3.24 32.59; -6.43 1.34 31.69; -5.76 4.23 31.24; -9.03 3.75 31.03; -6.58 -0.02 30.58; -8.22 5.11 30.30; -8.85 2.33 30.02; -5.97 0.50 29.04; -9.87 1.86 28.69; -5.90 3.27 28.30; -8.83 1.36 27.38; -8.21 4.22 27.01; -6.55 3.74 26.76; -9.02 -0.03 26.34; -5.76 5.14 26.06; -6.36 2.34 25.73; -8.39 0.45 24.79; -7.38 1.82 24.42; -8.38 3.21 24.05; -6.34 1.30 23.13; -5.74 4.17 22.63; -9.04 3.70 22.52; -6.59 5.60 22.06; -8.25 5.13 21.89; -8.84 2.35 21.43; -6.03 0.46 20.49; -9.81 1.75 20.11; -5.66 3.10 19.54; -8.78 1.36 18.78; -8.14 4.29 18.70; -6.62 3.62 18.20; -8.90 -0.05 17.64; -5.64 4.85 17.27; -6.59 2.46 16.81; -1.83 0.40 36.86; -6.06 1.75 35.98; -1.32 3.23 36.88; -4.41 1.31 35.60; -3.57 4.27 35.47; -1.93 4.56 35.94; -4.38 5.52 34.57; -1.08 4.92 34.42; -1.84 2.15 34.42; -3.71 0.38 33.05; -2.64 1.78 32.94; -3.53 3.23 32.58; -1.51 1.34 31.68; -0.84 4.24 31.24; -4.11 3.74 31.01; -1.66 -0.02 30.58; -3.29 5.10 30.29; -3.92 2.32 30.00; -1.04 0.49 29.04; -4.94 1.86 28.66; -1.02 3.26 28.29; -3.90 1.35 27.35; -3.29 4.23 26.94; -1.63 3.75 26.73; -4.10 -0.02 26.28; -0.82 5.14 26.06; -1.45 2.36 25.68; -3.48 0.49 24.73; -2.49 1.88 24.37; -3.47 3.28 23.99; -1.48 1.41 23.03; -0.83 4.30 22.71; -4.08 3.72 22.42; -1.63 0.02 21.97; -3.26 5.11 21.71; -3.87 2.28 21.44; -0.94 0.54 20.44; -4.83 1.66 20.12; -1.06 3.32 19.70; -3.74 0.88 19.03; -2.93 4.24 17.69; -1.24 4.08 18.16; -3.90 0.21 17.40; -0.52 5.59 17.45; -0.73 3.08 16.74; -11.68 0.41 36.87; -1.15 1.75 35.98; -11.16 3.23 36.89; -14.28 1.32 35.61; -13.43 4.28 35.49; -11.78 4.56 35.95; -14.23 5.53 34.58; -10.93 4.92 34.43; -11.70 2.16 34.44; -13.56 0.38 33.07; -12.50 1.78 32.95; -13.39 3.24 32.59; -11.37 1.35 31.69; -10.69 4.24 31.26; -13.97 3.75 31.02; -11.51 -0.02 30.60; -13.14 5.11 30.31; -13.79 2.34 30.00; -10.89 0.49 29.05; -14.81 1.87 28.67; -10.85 3.27 28.34; -13.78 1.38 27.36; -13.14 4.25 27.03; -11.49 3.76 26.79; -13.95 -0.02 26.32; -10.68 5.15 26.11; -11.30 2.36 25.76; -13.31 0.48 24.78; -12.33 1.88 24.43; -13.35 3.27 24.10; -11.27 1.40 23.13; -10.69 4.21 22.81; -13.95 3.82 22.56; -11.45 5.63 22.12; -13.12 5.20 21.90; -13.80 2.43 21.52; -10.76 0.35 20.57; -14.75 1.98 20.14; -11.01 3.00 19.78; -13.63 1.72 18.84; -13.20 4.60 18.79; -11.66 3.86 18.44; -13.46 0.37 17.68; -10.72 5.22 17.82; -11.82 3.09 16.81; -9.20 5.53 6.00; -8.53 1.43 8.25; -9.22 5.53 10.60; -8.52 1.46 12.87; -9.09 5.58 15.05; -6.51 0.40 6.00; -5.84 1.94 8.25; -6.49 0.40 10.61; -5.84 1.97 12.97; -6.48 0.53 15.47; -7.85 2.97 6.00; -7.18 4.51 8.25; -7.84 2.96 10.60; -7.16 4.55 12.96; -7.92 3.00 15.17; -3.82 0.91 6.00; -3.15 2.45 8.25; -3.80 0.93 10.64; -3.11 2.53 12.93; -3.76 1.01 15.02; -5.17 3.48 6.00; -4.49 5.02 8.25; -5.16 3.50 10.63; -4.48 5.03 12.96; -5.22 3.58 15.39; -1.14 1.42 6.00; -0.46 2.97 8.25; -1.10 1.42 10.63; -0.44 2.94 13.06; -1.15 1.35 15.47; -2.48 3.99 6.00; -1.81 5.54 8.25; -2.45 4.00 10.63; -1.76 5.52 13.01; -2.53 3.92 15.40; -13.23 1.94 6.00; -12.56 3.48 8.25; -13.24 1.93 10.66; -12.57 3.50 13.06; -13.16 1.99 15.45; -14.57 4.51 6.00; -13.90 0.40 8.25; -14.56 4.50 10.67; -13.90 0.41 13.06; -14.58 4.54 15.37; -10.54 2.45 6.00; -9.87 4.00 8.25; -10.59 2.45 10.61; -9.91 3.97 12.90; -10.48 2.44 15.26; -11.89 5.02 6.00; -11.21 0.91 8.25; -11.92 5.03 10.64; -11.24 0.90 13.02; -11.81 5.04 15.51"}, "run_times": ["structure search with the learned potential PET-MAD and D3 (190 atoms): 539 s on 16 vCPUs (Intel Xeon).", "r²SCAN+rVV10 relaxation of the stack in our DFT code (190 atoms): 1,545 s on 32 vCPUs (AMD EPYC).", "r²SCAN+rVV10 gating of the stack with frozen ions in our DFT code, 2 runs (190 atoms): 765 to 814 s each on 32 vCPUs (AMD EPYC).", "r²SCAN+rVV10 gating of the stack with relaxed ions in our DFT code (190 atoms): 3,361 s on 60 vCPUs (Intel Xeon).", "r²SCAN+rVV10 dielectric response of the bulk crystal in our DFT code (9 atoms): 50 s on 16 vCPUs (AMD EPYC)."]}